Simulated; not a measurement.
{"material": "amorphous Si₄₄H₃₀C₁₉O₇ at 2.209 g/cm³", "nominal_atomic_percent": {"C": 19.0, "H": 30.0, "O": 7.0, "Si": 44.0}, "how_its_cells_were_made": "Learned potentials (NEPs) cooled 6 melts of about 126 atoms (starting temperature 3100 to 3600 K) at 6.7 to 31 K/ps, at the stated density. Of several coolings of each, the amorphous one of lowest energy was annealed by the learned potential PET-MAD. The amorphous ones were 1 from NEP89 and 5 from the NEP fitted to PBEsol. VASP, in r²SCAN+rVV10 without spin, then relaxed each glass's atoms at 0 K. Springs hindered gas molecules from forming while it was hot, and O from bonding to C or H. The density is an input. So fast a quench leaves far more dangling bonds than a real film has, and the composition may really crystallise or unmix.", "cell": "Number 1 of 6. One cell's values scatter about the glass's.", "atoms_in_the_cell": {"C": 24, "H": 38, "O": 9, "Si": 56}, "structure": {"method": "A learned potential's quench, last relaxed in r²SCAN+rVV10 by our DFT code.", "cubic_cell_side_angstrom": 11.538, "positions_angstrom": {"C": [[0.34, 4.26, 9.57], [10.44, 1.31, 9.86], [0.65, 2.2, 7.46], [5.72, 6.12, 3.36], [9.13, 1.81, 7.17], [4.72, 0.8, 9.29], [8.47, 1.4, 0.7], [8.79, 3.72, 9.87], [9.8, 3.54, 2.56], [7.65, 0.22, 9.04], [9.91, 6.66, 2.5], [6.24, 2.93, 11.01], [9.0, 4.9, 7.58], [6.56, 5.79, 9.32], [7.67, 5.36, 0.86], [8.32, 4.91, 4.59], [1.79, 1.66, 10.42], [11.09, 0.72, 5.09], [6.61, 3.17, 2.71], [11.06, 3.86, 5.51], [6.4, 3.02, 8.01], [9.94, 6.94, 5.66], [3.73, 3.91, 9.64], [10.75, 10.68, 7.89]], "H": [[1.58, 9.38, 8.21], [10.49, 8.57, 0.63], [2.15, 3.23, 5.35], [10.28, 9.65, 5.25], [10.48, 2.91, 0.25], [4.44, 6.96, 6.95], [0.75, 2.69, 3.36], [4.63, 8.14, 1.94], [1.2, 6.21, 11.26], [2.29, 6.29, 9.21], [7.84, 7.54, 4.07], [4.04, 2.99, 3.87], [0.98, 7.08, 1.63], [11.28, 10.77, 2.84], [7.13, 11.53, 8.09], [1.48, 1.62, 1.62], [4.61, 5.0, 7.32], [4.4, 11.07, 0.22], [0.5, 8.6, 6.42], [3.48, 5.27, 4.82], [3.08, 1.16, 2.89], [5.68, 4.22, 5.02], [3.62, 7.61, 4.29], [9.48, 9.07, 9.76], [5.32, 0.86, 4.09], [11.35, 8.06, 8.71], [9.08, 11.04, 3.66], [11.04, 1.03, 0.86], [3.16, 9.15, 0.96], [9.97, 6.31, 9.68], [1.07, 6.35, 6.06], [7.47, 10.45, 2.33], [2.7, 8.55, 6.79], [0.86, 9.41, 1.5], [3.06, 8.03, 10.35], [5.85, 0.9, 1.32], [9.14, 9.13, 2.71], [3.06, 6.03, 2.54]], "O": [[10.53, 5.21, 0.32], [0.6, 5.18, 3.27], [4.92, 4.87, 0.86], [2.05, 4.72, 7.31], [6.56, 6.09, 6.39], [1.31, 3.91, 0.71], [3.63, 2.65, 0.74], [0.6, 7.73, 4.01], [8.37, 1.93, 4.49]], "Si": [[0.18, 7.42, 5.58], [11.36, 3.79, 3.67], [4.08, 8.34, 7.31], [9.37, 8.23, 1.54], [5.98, 7.8, 2.5], [7.61, 9.97, 5.74], [7.33, 4.53, 10.67], [1.08, 10.74, 8.48], [7.39, 7.28, 0.67], [8.28, 3.34, 3.62], [9.38, 2.35, 10.89], [2.02, 2.44, 0.53], [1.47, 11.33, 10.75], [8.65, 10.95, 0.55], [10.2, 8.97, 8.46], [11.1, 10.62, 6.03], [2.11, 10.17, 1.21], [0.48, 4.93, 11.29], [10.74, 2.1, 6.27], [2.72, 11.3, 3.24], [10.07, 4.92, 9.16], [10.35, 0.23, 3.46], [9.48, 0.53, 8.49], [3.25, 2.01, 9.27], [3.87, 6.24, 3.76], [2.15, 0.95, 7.31], [9.69, 5.06, 5.92], [9.91, 1.83, 1.81], [6.35, 7.63, 10.09], [5.87, 1.97, 6.48], [5.45, 2.67, 4.2], [4.89, 10.8, 10.37], [8.27, 3.27, 8.06], [0.2, 6.69, 2.8], [4.54, 3.65, 11.34], [10.75, 11.5, 11.12], [9.02, 6.63, 4.08], [6.18, 4.87, 1.96], [1.4, 0.1, 5.19], [7.22, 10.32, 10.23], [0.38, 2.36, 9.31], [4.24, 8.63, 9.66], [6.77, 9.76, 3.52], [1.2, 3.64, 6.42], [6.6, 5.46, 4.89], [7.6, 6.18, 7.73], [6.32, 1.73, 9.45], [5.25, 4.49, 8.55], [6.77, 2.05, 1.1], [8.82, 8.04, 6.83], [4.83, 10.84, 4.19], [9.44, 5.13, 1.55], [7.96, 1.06, 5.88], [5.35, 10.05, 6.38], [4.44, 0.36, 7.42], [2.12, 4.85, 8.95]]}}, "density": {"method": "It's an input.", "g_per_cm3": 2.21}, "pressure": {"method": "The static pressure at that density, in r²SCAN+rVV10 by our DFT code.", "known_error": "It was within 1.5 GPa of VASP's in 19 films. It depends on the quench, and isn't a prediction of a deposited film's stress.", "gpa": -0.8}, "thermal_conductivity": {"method": "Calculated by the harmonic theory of Allen and Feldman, in r²SCAN+rVV10 without spin, by our plane-wave PAW DFT code. That relaxed the cell's atoms again at its volume, to 0.003 eV/Å, and found its force constants by perturbation theory, at 500 eV and the k-point (¼, ¼, ¼). They were interpolated to 4×4×4 wavevectors, with the long-ranged forces of the Born charges. A mode's diffusivity sums its couplings to the others by the heat flux, and we gave that sum's delta function a Gaussian's standard deviation of 1.5 meV, which is four spacings of the lower half of the modes. The modes have Bose–Einstein statistics, and the structure is frozen at every temperature. Anharmonicity, the long free paths of sound waves, any electrons' heat and a film's interfaces are left out.", "known_error": "It failed its check, and can read far too low. For 17 films of silicon nitride, silicon and carbon at room temperature, it gave a median 0.7 of the measured value, and 0.4 to 1.0 for eight in ten. It told them apart no better than one constant does. Hydrogenated silicon came out at a third of the measured value, and a bulk diamond-like carbon at under a tenth. Three carbon films read 0.8 to 1.5 at room temperature, and 0.4 to 0.9 at 100 K.", "cautions": ["Some of these results are doubtful; see the notes after them."], "at_300_k_w_per_m_k": 0.608, "along_x_y_and_z_at_300_k_w_per_m_k": [0.626, 0.448, 0.751], "by_temperature_w_per_m_k": {"100 K": 0.291, "150 K": 0.415, "200 K": 0.501, "250 K": 0.562, "300 K": 0.608, "400 K": 0.669, "500 K": 0.704, "600 K": 0.727}, "notes_on_the_results": {"cautions": ["In this cell, halving or doubling the Gaussian changes the value at 100 K by 10%."]}}, "dielectric_response": {"method": "Perturbation theory in r²SCAN+rVV10 by our DFT code, on a shifted 2×2×2 mesh, with the ions' part from the harmonic modes at Γ. One soft mode can dominate that part in a cell.", "known_error": "These weren't checked against measurements, and defect levels in a quenched cell's gap can inflate them. In 16 cells the electronic constant was a median 7% above that of a method in VASP, and the static one 11%.", "electronic_dielectric_constant": 7.0, "static_dielectric_constant": 10.5, "mean_born_charges_e": {"C": -2.57, "H": -0.52, "O": -2.27, "Si": 1.81}}, "run_times": ["r²SCAN+rVV10 relaxation, perturbation theory with a field and Allen–Feldman sums in our DFT code (127 atoms): 1,083 s on 16 vCPUs (AMD EPYC)."]}